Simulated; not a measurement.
{"formula": "SrS", "space_group": "Fm-3m", "property": "dielectric response", "method": {"name": "r²SCAN perturbation theory for the field, and r²SCAN+rVV10 finite displacements for the vibrations, at 0 K", "program": "dft", "known_error": "In our tests against measurements, in r²SCAN, electronic permittivities of main-group and closed-shell compounds were typically 4% too high (65 crystals), and static ones under 20 were 4% off (85, mostly measured at room temperature)."}, "notes": ["The indices and the reflectance, at normal incidence, hold well below the gap and above the vibrations, and the polarisability is by Clausius and Mossotti's relation.", "The listed frequencies are harmonic, at Γ and transverse, with each degenerate set given once. Stability away from Γ wasn't calculated.", "The remaining notes are on the crystal's structure and ground state.", "The gap in r²SCAN+rVV10 is typically 20 to 30% too narrow, by our tests."], "values": {"static_permittivity": 10.2, "electronic_permittivity": 4.29, "ionic_permittivity": 5.89, "refractive_index": 2.07, "principal_refractive_indices": [2.072, 2.072, 2.072], "birefringence": 0.0, "reflectance_below_the_gap": 0.122, "electronic_polarisability_Å3_per_formula_unit": 6.8, "static_permittivity_tensor": [[10.2, 0, 0], [0, 10.2, 0], [0, 0, 10.2]], "electronic_permittivity_tensor": [[4.29, 0, 0], [0, 4.29, 0], [0, 0, 4.29]], "born_charges_e": [{"site": "Sr", "mean": 2.36}, {"site": "S", "mean": -2.36}], "infrared_active_frequencies_cm-1": [191], "permittivity_that_each_adds": [5.89], "other_optical_frequencies_cm-1": [], "highest_polar_longitudinal_frequency_cm-1": 293}, "measured": ["The measured refractive index is 2.107, for light of 589 nm, at room temperature (quoted by Wikipedia).", "An index that is measured with visible or near-infrared light lies above its long-wavelength limit, and the more so the nearer the light is to the gap.", "Measured: electronic permittivity 4.4 (rock-salt).", "Measured: electronic permittivity 4.36 (rock-salt).", "Measured: refractive index 2.107 (B1, at 589 nm).", "Measured: refractive index 2.107 (at 589 nm, 298 K).", "Measured: static permittivity 9.4.", "Measured: zone-centre LO phonon 284 cm⁻¹ (NaCl type).", "Measured: zone-centre LO phonon 282 cm⁻¹.", "Measured: zone-centre TO phonon 194 cm⁻¹ (NaCl type)."], "structure": {"cell": {"a": 6.017}, "sites": [["Sr", "4a", 0, 0, 0], ["S", "4b", 0.5, 0.5, 0.5]], "relaxed_in": "r²SCAN+rVV10", "starting_structure": "a measured one from the Crystallography Open Database"}, "ground_state": {"method": "r²SCAN+rVV10", "program": "dft", "energy_above_hull_meV_per_atom": 0, "magnetic_order": "none"}, "notes_on_the_results": {"notes": ["The ions' part of the static permittivity comes from the vibration at 191 cm⁻¹, whose kinetic energy is 73% S and 27% Sr.", "The structure's symmetry forbids piezoelectricity."]}, "run_times": {"this_property": ["r²SCAN+rVV10 finite-difference Γ-point phonons with their ground state (2 atoms, 6×6×6 k-mesh): 28 s on 4 vCPUs (Intel Xeon).", "r²SCAN DFPT permittivity and Born charges with their ground state (2 atoms, 6×6×6 k-mesh, 6×6×6 k-mesh for the field's response in a reduced basis): 9 s on 4 vCPUs (Intel Xeon).", "Together these used 2.5 vCPU-minutes."]}}